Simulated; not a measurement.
{"material": "amorphous SiO₂/largely crystalline HfO₂ with an oxide layer of 75% Sn and 25% Ge", "family": "dipole layers between amorphous silica and largely crystalline hafnia", "design": {"dopant": "Sn", "codopant": "Ge", "share": 25}, "added_cations_1e14_per_cm2": {"Ge": 1.81, "Sn": 5.44}, "method": "Learned potentials made this structure. NEP89 quenched the two films, and PET-MAD relaxed them, and then, with every mass set to 25 u, melted the middle of the stack at 5000 K, held it at 3200 K for 4.5 ps, cooled it to 1400 K in 9 ps and then to 100 K, and relaxed it. r²SCAN at 500 eV (PAW, Γ point, dipole correction) then relaxed it for up to 12 steps, towards 0.12 eV/Å. Atoms tagged 0 stayed where the potentials put them, and those tagged 2 moved as one body. The undoped stacks' and crystalline oxides' values were calculated beforehand in the DFT code, with the same PAW files. A threshold shift is the vacuum step of a blank, which is the same stack with a layer of HfO₂, less this stack's.", "check_against_measurements": "This method missed its check: for six elements, differences between mean shifts were 0.32 V off, where 0.25 was allowed and predicting no change gives 0.44. That supports a large change's direction, and not its size. The other quantities are unchecked. No measured shift was compared for Ge. No measured shift was compared for Sn.", "limits": "There is no silicon channel, gate metal or fixed charge, and the layer was put at the interface by hand. The potentials have no explicit long-range electrostatics. PET-MAD's energies favour large dipoles more than r²SCAN's do, so it probably exaggerates differences between layers. The slab's free faces can set its gap. The melt's height is fixed by an assumed volume for each oxide, which the added thickness mostly repeats.", "note": "This is one small glass. Its step scatters from glass to glass by 0.6 to 1.2 V, depending on the layer, so only the mean of many is a prediction. A state's shares are as the DFT code divides it among the atoms, and another division would give other shares.", "zero_of_the_shifts": "The blank only adds HfO₂ to HfO₂, which should shift nothing, yet its vacuum step lies 0.26 ± 0.05 V from that of the stack with no layer, for an unknown cause. So the zero of these shifts is unsure by about that much, and those from the blank were mostly more negative than the measured ones.", "threshold_shift_of_all_cells_V": {"mean": 0.03, "standard_error": 0.074, "cells": 123, "mean_from_the_stack_with_no_layer": 0.295}, "r2SCAN": {"vacuum_step_hafnia_less_silica_eV": -2.605, "slab_gap_eV": 1.39, "highest_filled_state_shares": {"Si": 0.04, "O": 0.95, "Hf": 0.0, "Sn": 0.0, "Ge": 0.0}, "lowest_empty_state_shares": {"Si": 0.02, "O": 0.57, "Hf": 0.03, "Sn": 0.37, "Ge": 0.01}, "threshold_shift_V": 0.821, "largest_force_left_eV_per_angstrom": 0.096, "dopants": {"Ge": {"effective_coordination_number": 3.94, "oxygen_bond_angstrom": 1.757, "share_of_its_oxygens_on_Si": 0.25, "share_of_its_oxygens_on_Hf": 0.75}, "Sn": {"effective_coordination_number": 4.23, "oxygen_bond_angstrom": 1.993, "share_of_its_oxygens_on_Si": 0.41, "share_of_its_oxygens_on_Hf": 0.45}}, "Si_O_Si_bridges": 41, "oxygens_on_one_Si": 15, "O_O_bonds": 0}, "structure_from_the_learned_potentials": {"cell_angstrom": [10.5, 10.5, 30.0], "elements": "Si Si Si O O Si O Si O O O O O Si O Si O Si O O O Si O O Si O O O O O Si Si Si O Si Si O Si O O O O Si O Si O O O O O Si Si O O O Si Si O O O Si O O Si O O O O O O O O O O Hf O Hf Hf Hf O O Hf O O O O O O Hf Hf O Hf Hf O O Hf Hf O O Hf Hf Hf O O O Hf O Hf O Hf Hf O O O O O Hf O O Hf O O O O O O O O O O Hf O O O O O Hf O O Hf O O O Hf O Sn O O O O Sn O O O Sn O Ge Sn O O O Sn O Sn Ge O O O", "tags": "011111111000010101011101111100100011001111100111110000000001000010010111211122221121122112212122121221212111221211121122111121211211222121222221111111111111111111111111", "positions_angstrom": [[6.223, 4.49, 6.849], [6.355, 4.567, 9.867], [8.32, 2.568, 11.016], [4.551, 3.168, 12.681], [9.485, 7.327, 13.89], [9.599, 7.147, 12.242], [1.069, 4.885, 9.609], [0.011, 2.08, 17.815], [0.082, 2.058, 13.686], [4.187, 0.811, 6.199], [7.568, 8.087, 6.3], [6.368, 3.982, 8.377], [7.666, 4.291, 6.101], [3.762, 7.36, 11.659], [9.73, 7.758, 7.782], [3.645, 2.073, 11.896], [4.166, 2.169, 8.393], [2.09, 10.093, 17.577], [9.373, 4.705, 8.036], [8.503, 2.806, 12.58], [3.562, 0.843, 12.996], [2.767, 9.93, 12.774], [4.89, 8.663, 6.654], [5.12, 2.855, 20.312], [9.257, 2.966, 13.979], [7.089, 5.949, 10.012], [2.132, 5.102, 18.592], [6.633, 9.241, 10.774], [3.679, 10.112, 8.492], [10.27, 10.38, 7.509], [7.292, 10.317, 9.78], [9.988, 9.17, 8.523], [6.169, 7.696, 7.109], [6.127, 0.39, 8.674], [6.768, 7.561, 10.408], [4.739, 4.717, 12.236], [9.416, 6.224, 5.752], [9.2, 7.764, 6.247], [9.626, 3.201, 10.273], [10.454, 5.712, 12.068], [2.068, 10.012, 11.316], [8.025, 5.453, 16.596], [1.378, 8.699, 10.65], [8.571, 9.499, 9.2], [10.389, 3.931, 9.048], [9.724, 4.443, 14.402], [8.006, 1.059, 10.566], [6.999, 3.393, 10.728], [2.53, 7.53, 10.612], [3.564, 8.5, 12.817], [9.216, 4.729, 6.406], [3.746, 9.859, 6.872], [6.428, 7.874, 8.733], [5.076, 3.48, 6.244], [2.205, 9.547, 6.332], [0.645, 10.102, 6.176], [0.906, 2.618, 6.506], [0.977, 9.071, 9.143], [0.717, 1.18, 5.704], [4.896, 4.661, 10.622], [3.995, 2.358, 6.773], [5.842, 6.102, 6.811], [2.51, 2.918, 6.381], [4.596, 0.791, 9.155], [4.35, 1.243, 10.69], [0.59, 2.769, 8.126], [10.373, 3.712, 5.83], [2.272, 2.924, 11.566], [10.183, 8.895, 5.481], [3.099, 4.737, 14.923], [3.683, 2.532, 17.475], [5.236, 7.26, 11.141], [9.716, 4.59, 22.697], [10.163, 2.436, 19.384], [2.288, 4.292, 16.645], [4.129, 5.333, 20.525], [0.968, 0.455, 22.99], [6.216, 8.363, 24.087], [2.712, 3.117, 24.089], [6.216, 9.837, 22.698], [7.669, 8.165, 19.856], [9.716, 4.12, 20.45], [6.216, 1.865, 22.504], [10.102, 7.484, 19.637], [4.671, 8.088, 20.57], [4.464, 1.82, 24.462], [0.966, 1.825, 24.462], [4.362, 0.123, 20.874], [6.456, 4.201, 20.175], [9.716, 3.119, 24.089], [2.718, 9.84, 22.704], [8.278, 6.554, 18.731], [6.213, 3.115, 24.089], [1.034, 5.002, 20.938], [0.966, 7.073, 24.463], [9.719, 8.368, 24.091], [8.033, 1.428, 19.256], [2.716, 1.867, 22.504], [3.254, 10.207, 16.451], [4.466, 0.453, 22.989], [4.464, 5.702, 22.982], [9.53, 9.111, 20.609], [6.219, 7.113, 22.5], [2.255, 2.069, 15.162], [7.962, 1.82, 24.46], [9.457, 9.639, 16.989], [10.253, 0.054, 15.49], [2.849, 9.075, 20.654], [7.967, 7.07, 24.456], [0.965, 5.706, 22.986], [6.11, 9.441, 20.133], [0.962, 4.267, 24.516], [9.471, 7.466, 17.136], [9.781, 5.19, 18.762], [8.131, 5.48, 20.748], [4.465, 4.261, 24.51], [4.043, 1.624, 19.336], [2.513, 7.552, 19.302], [9.722, 1.869, 22.506], [2.717, 8.366, 24.089], [8.2, 2.452, 15.096], [5.581, 5.481, 13.349], [0.942, 5.91, 16.378], [7.998, 2.941, 20.667], [7.964, 4.263, 24.512], [5.333, 8.514, 18.208], [9.718, 9.84, 22.702], [9.346, 10.179, 18.946], [7.896, 0.049, 20.898], [6.215, 4.587, 22.697], [0.884, 6.832, 18.238], [0.938, 9.75, 20.927], [4.468, 7.068, 24.456], [2.715, 7.117, 22.502], [9.727, 7.119, 22.503], [6.153, 0.6, 18.929], [7.965, 5.702, 22.985], [6.314, 5.828, 18.906], [2.713, 4.589, 22.701], [7.966, 0.452, 22.989], [4.468, 9.51, 24.514], [7.965, 9.512, 24.515], [0.968, 9.515, 24.519], [4.435, 6.764, 18.877], [5.548, 3.766, 15.745], [7.369, 3.552, 16.448], [2.518, 2.76, 19.946], [5.362, 7.574, 15.248], [4.01, 5.863, 17.129], [7.131, 3.209, 18.385], [1.553, 4.784, 11.473], [1.672, 9.98, 13.94], [1.106, 8.811, 17.44], [5.66, 0.507, 15.525], [5.68, 9.166, 16.328], [2.921, 10.255, 18.972], [2.574, 4.458, 20.221], [4.848, 5.649, 15.242], [1.062, 0.85, 17.663], [8.188, 7.4, 11.508], [0.567, 3.274, 16.933], [9.62, 6.108, 15.446], [3.29, 5.733, 12.19], [4.044, 1.536, 15.773], [0.966, 0.924, 14.635], [0.146, 8.249, 11.584], [7.614, 9.325, 16.589], [9.007, 1.538, 17.4]]}, "structure_after_r2SCAN": {"cell_angstrom": [10.5, 10.5, 30.0], "elements": "Si Si Si O O Si O Si O O O O O Si O Si O Si O O O Si O O Si O O O O O Si Si Si O Si Si O Si O O O O Si O Si O O O O O Si Si O O O Si Si O O O Si O O Si O O O O O O O O O O Hf O Hf Hf Hf O O Hf O O O O O O Hf Hf O Hf Hf O O Hf Hf O O Hf Hf Hf O O O Hf O Hf O Hf Hf O O O O O Hf O O Hf O O O O O O O O O O Hf O O O O O Hf O O Hf O O O Hf O Sn O O O O Sn O O O Sn O Ge Sn O O O Sn O Sn Ge O O O", "tags": "011111111000010101011101111100100011001111100111110000000001000010010111211122221121122112212122121221212111221211121122111121211211222121222221111111111111111111111111", "positions_angstrom": [[6.223, 4.49, 6.849], [6.37, 4.563, 9.861], [8.32, 2.545, 11.001], [4.505, 3.098, 12.631], [9.41, 7.137, 13.931], [9.573, 7.054, 12.261], [1.07, 4.877, 9.631], [-0.152, 1.71, 17.824], [-0.017, 1.77, 13.683], [4.187, 0.811, 6.199], [7.568, 8.087, 6.3], [6.368, 3.982, 8.377], [7.666, 4.291, 6.101], [3.764, 7.303, 11.64], [9.73, 7.758, 7.782], [3.583, 1.994, 11.901], [4.166, 2.169, 8.393], [1.929, 9.722, 17.603], [9.373, 4.705, 8.036], [8.487, 2.72, 12.577], [3.507, 0.773, 13.029], [2.746, 9.84, 12.775], [4.89, 8.663, 6.654], [5.012, 2.411, 20.307], [9.217, 2.753, 13.983], [7.104, 5.944, 9.998], [1.976, 4.678, 18.59], [6.638, 9.22, 10.776], [3.679, 10.112, 8.492], [10.27, 10.38, 7.509], [7.283, 10.299, 9.772], [9.988, 9.17, 8.523], [6.169, 7.696, 7.109], [6.127, 0.39, 8.674], [6.763, 7.546, 10.402], [4.715, 4.644, 12.209], [9.416, 6.224, 5.752], [9.2, 7.764, 6.247], [9.633, 3.194, 10.281], [10.405, 5.602, 12.115], [2.014, 9.954, 11.345], [7.887, 5.141, 16.56], [1.358, 8.637, 10.645], [8.571, 9.499, 9.2], [10.389, 3.931, 9.048], [9.782, 4.189, 14.433], [7.986, 1.045, 10.556], [7.018, 3.404, 10.739], [2.546, 7.506, 10.588], [3.584, 8.444, 12.802], [9.216, 4.729, 6.406], [3.746, 9.859, 6.872], [6.428, 7.874, 8.733], [5.076, 3.48, 6.244], [2.205, 9.547, 6.332], [0.645, 10.102, 6.176], [0.906, 2.618, 6.506], [0.977, 9.071, 9.143], [0.717, 1.18, 5.704], [4.907, 4.644, 10.606], [3.995, 2.358, 6.773], [5.842, 6.102, 6.811], [2.51, 2.918, 6.381], [4.596, 0.791, 9.155], [4.294, 1.174, 10.698], [0.59, 2.769, 8.126], [10.373, 3.712, 5.83], [2.194, 2.83, 11.597], [10.183, 8.895, 5.481], [2.942, 4.427, 14.887], [3.587, 2.135, 17.522], [5.253, 7.214, 11.165], [9.553, 4.114, 22.72], [10.001, 2.058, 19.389], [2.12, 3.927, 16.593], [3.98, 4.898, 20.528], [0.804, -0.022, 23.013], [6.053, 7.887, 24.11], [2.549, 2.64, 24.112], [6.053, 9.361, 22.721], [7.515, 7.76, 19.873], [9.541, 3.724, 20.459], [6.052, 1.388, 22.527], [9.941, 7.079, 19.653], [4.517, 7.659, 20.586], [4.301, 1.344, 24.485], [0.803, 1.349, 24.485], [4.209, -0.311, 20.895], [6.298, 3.801, 20.182], [9.552, 2.642, 24.112], [2.554, 9.364, 22.727], [8.125, 6.171, 18.719], [6.05, 2.639, 24.112], [0.88, 4.588, 20.941], [0.803, 6.597, 24.486], [9.556, 7.891, 24.114], [7.866, 1.023, 19.264], [2.553, 1.391, 22.527], [3.091, 9.862, 16.484], [4.302, -0.023, 23.012], [4.3, 5.225, 23.006], [9.369, 8.702, 20.614], [6.056, 6.637, 22.523], [2.118, 1.79, 15.27], [7.798, 1.344, 24.484], [9.35, 9.312, 16.991], [10.167, -0.296, 15.481], [2.696, 8.646, 20.664], [7.804, 6.594, 24.479], [0.802, 5.23, 23.01], [5.955, 9.023, 20.152], [0.799, 3.791, 24.539], [9.34, 7.104, 17.156], [9.605, 4.792, 18.772], [7.959, 5.061, 20.773], [4.301, 3.785, 24.533], [3.885, 1.21, 19.368], [2.365, 7.132, 19.312], [9.559, 1.393, 22.529], [2.553, 7.889, 24.112], [8.163, 2.23, 15.098], [5.536, 5.319, 13.399], [0.813, 5.569, 16.396], [7.836, 2.528, 20.677], [7.801, 3.786, 24.535], [5.199, 8.109, 18.23], [9.555, 9.363, 22.726], [9.198, 9.782, 18.97], [7.729, -0.366, 20.917], [6.052, 4.111, 22.72], [0.735, 6.438, 18.262], [0.783, 9.329, 20.947], [4.304, 6.592, 24.479], [2.551, 6.64, 22.525], [9.563, 6.643, 22.526], [6.011, 0.167, 18.929], [7.801, 5.226, 23.008], [6.164, 5.425, 18.908], [2.549, 4.113, 22.724], [7.802, -0.025, 23.012], [4.305, 9.034, 24.537], [7.801, 9.035, 24.538], [0.805, 9.039, 24.542], [4.293, 6.352, 18.878], [5.418, 3.44, 15.732], [7.227, 3.24, 16.449], [2.378, 2.342, 19.99], [5.162, 7.252, 15.301], [3.855, 5.464, 17.131], [7.006, 2.818, 18.374], [1.506, 4.697, 11.502], [1.686, 9.796, 13.973], [0.952, 8.44, 17.471], [5.527, 0.155, 15.594], [5.58, 8.807, 16.363], [2.753, 9.843, 19.002], [2.416, 4.046, 20.21], [4.697, 5.315, 15.239], [0.9, 0.474, 17.699], [8.18, 7.369, 11.531], [0.388, 2.905, 16.941], [9.508, 5.846, 15.431], [3.282, 5.68, 12.174], [3.897, 1.156, 15.81], [0.84, 0.653, 14.657], [0.165, 8.129, 11.613], [7.504, 8.962, 16.61], [8.864, 1.111, 17.405]]}, "run_times": ["melt and quench of 2 cells with the learned potential PET-MAD, 64 runs (168 atoms): 3,478 to 8,667 s each on 4 vCPUs (AMD EPYC).", "r²SCAN relaxation, 128 runs (168 atoms): 98 to 833 s each on 16 vCPUs (AMD EPYC, Intel Xeon).", "HSE06 single point, 4 runs (168 atoms): 520 to 907 s each on 16 vCPUs (AMD EPYC, Intel Xeon)."]}